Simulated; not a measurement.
{"material": "amorphous Ga₃₀Zn₂₉In₂₁Al₂₀ oxide", "family": "amorphous oxide semiconductors", "design": {"base": "In", "second": "Al", "second_percent": 20, "third": "Zn", "third_percent": 29, "fourth": "Ga", "fourth_percent": 30}, "nominal_atomic_percent": {"Al": 8.49, "Ga": 12.74, "In": 8.92, "O": 57.54, "Zn": 12.31}, "method": "One cell of this glass, which learned potentials quenched from the melt and DFT then relaxed. One cell's values scatter about the glass's. Springs kept the hot anions from pairing. So fast a quench leaves more disorder than a real glass has, and the composition may really crystallise or unmix. VASP then calculated the cells in r²SCAN+rVV10 at one k-point, without spin. A cell counts as relaxed if no force is over 0.15 eV/Å. A learned potential proposes how the ions follow a strain or a field, and directions in which it slides are pinned. That can leave one cell's modulus a fifth too high. The moduli are Voigt's averages, an upper bound. Neighbours are counted within 1.32 times the cation's usual distance to its three nearest anions, and their means are over the cations. The mean bond length averages each kind of bond's median. The formation energy is from the elements' crystals and molecules, whose runs had their own cutoff and k-meshes, with no correction. The electrons' responses are plain r²SCAN's. ε∞ is from our DFT code, by perturbation theory on a 3×3×3 mesh, with the cells as VASP had relaxed them. The ions' part of κ is VASP's, with Born charges from a finite field at one k-point. The spectrum is VASP's, of independent electrons on a 3×3×3 mesh, with the empty bands raised by HSE06's shift. Tauc's line is fitted where α is 30,000 to 200,000 per cm, and no gap is given where it ends well below the cells' lowest transitions. The index is at 633 nm, from our DFT code's ε∞, with that spectrum's dispersion.", "check_against_measurements": {"summary": "Against measurements on dense films and bulk glasses of oxides and oxynitrides, this method's mean error, and its root-mean-square error in a change, were: density 1% low and 5% (45 cases); Young's modulus 18% low and 21% (29 cases); index 1% high and 3% (34 cases); dielectric constant κ 3% low and 37% (76 cases); Tauc gap 13% low and 23% (31 cases, and 1 with no value). Over amorphous materials of all sorts, they were 1% high and 2% for 50 bond lengths, and 1% high and 13% for 53 coordination numbers. No formation energy or thermal conductivity was compared. Those cases had ε∞ from VASP's finite field at one k-point, so the index and κ with our DFT code's ε∞ haven't been compared with measurements.", "properties": {"density": {"bar": "met", "least_change_taken_as_resolved": "12%"}, "Young's modulus": {"bar": "missed, with an error in a change of 21% (23% among films), against a bar of 11% and 64% for predicting no change", "least_change_taken_as_resolved": "26%"}, "refractive index": {"bar": "missed, with an error in a change of 4.1% among films, against a bar of 3.5% and 19% for predicting no change", "least_change_taken_as_resolved": "7%"}, "dielectric constant κ": {"bar": "missed, with an error in a change of 37% (45% among films), against a bar of 15% and 90% for predicting no change", "least_change_taken_as_resolved": "57%"}, "mean bond length": {"bar": "missed, with an error in a change of 2.7% among films, against a bar of 2% and 22% for predicting no change", "least_change_taken_as_resolved": "4%"}, "mean coordination number": {"bar": "missed, with an error in a change of 13% (15% among films), against a bar of 10% and 69% for predicting no change", "least_change_taken_as_resolved": "17%"}}}, "atoms_in_the_cell": {"Al": 8, "Ga": 13, "In": 9, "O": 57, "Zn": 12}, "density_g_per_cm3": 5.205, "youngs_modulus_gpa": 107.659, "mean_coordination": 4.5, "mean_bond_length_angstrom": 1.957, "formation_energy_ev_per_atom": -2.071, "static_dielectric_constant": 11.154, "refractive_index": 1.943, "bulk_modulus_gpa": 93.199, "shear_modulus_gpa": 41.171, "electronic_dielectric_constant": 3.644, "hse06_gap_between_levels_at_gamma_ev": 3.052, "failures": [], "structure_from_the_learned_potential": {"cubic_cell_side_angstrom": 10.737, "positions_angstrom": {"Al": [[3.318, 7.625, 4.376], [0.351, 5.898, 8.251], [3.913, 1.356, 0.011], [3.111, 4.478, 10.28], [6.391, 1.579, 5.709], [1.848, 6.722, 1.526], [6.106, 3.395, 0.361], [4.151, 8.186, 0.025]], "Ga": [[8.635, 6.891, 5.7], [6.894, 4.501, 4.174], [1.421, 10.101, 4.167], [1.033, 0.582, 6.842], [7.18, 1.045, 2.238], [9.938, 4.002, 5.686], [3.995, 4.581, 5.367], [3.927, 5.009, 2.315], [5.711, 5.927, 9.646], [6.573, 1.237, 8.829], [9.348, 2.133, 7.852], [4.407, 10.136, 2.48], [4.221, 10.586, 6.831]], "In": [[1.998, 9.203, 9.16], [9.334, 0.372, 4.846], [7.119, 4.407, 7.473], [0.778, 2.754, 10.268], [7.026, 8.866, 0.622], [9.477, 0.04, 10.597], [9.628, 8.288, 2.553], [9.333, 8.143, 9.116], [9.184, 3.187, 2.304]], "O": [[9.954, 3.687, 0.495], [0.106, 3.823, 4.02], [2.506, 10.442, 7.45], [6.676, 2.359, 7.302], [1.449, 4.615, 9.187], [7.417, 0.135, 5.607], [0.523, 1.935, 8.113], [5.763, 4.804, 5.807], [4.04, 5.35, 9.03], [7.378, 8.772, 9.297], [1.453, 7.321, 7.944], [9.281, 8.773, 0.515], [2.448, 7.926, 0.392], [10.487, 9.975, 3.407], [1.457, 1.051, 5.023], [6.469, 6.349, 8.0], [8.794, 1.358, 3.099], [4.967, 9.489, 0.858], [8.428, 1.023, 8.966], [0.197, 6.758, 2.0], [4.697, 1.049, 5.539], [5.315, 0.055, 8.333], [1.984, 8.571, 5.033], [5.554, 5.473, 3.219], [9.988, 6.252, 9.58], [4.013, 8.26, 8.983], [10.532, 10.098, 6.266], [7.545, 0.192, 0.672], [9.966, 7.239, 4.493], [5.519, 2.001, 10.165], [8.335, 4.985, 5.727], [4.657, 4.297, 0.722], [2.853, 2.707, 10.232], [6.459, 2.699, 4.334], [4.701, 8.565, 3.716], [2.54, 10.003, 2.714], [5.048, 8.929, 6.435], [2.836, 10.735, 10.379], [6.926, 4.521, 9.982], [9.493, 2.223, 6.015], [2.378, 5.123, 1.026], [0.375, 4.899, 6.756], [9.644, 7.315, 7.171], [2.943, 6.596, 2.97], [3.539, 3.724, 3.682], [7.096, 2.816, 1.636], [7.538, 8.364, 2.569], [8.41, 4.921, 3.121], [0.26, 1.129, 0.738], [4.042, 1.294, 1.799], [10.727, 9.736, 9.154], [2.853, 3.411, 6.148], [5.926, 0.18, 3.26], [5.53, 7.082, 0.286], [7.027, 7.541, 5.162], [3.664, 6.44, 5.748], [8.996, 3.866, 8.277]], "Zn": [[1.824, 2.909, 4.508], [5.831, 8.882, 8.259], [1.695, 3.607, 7.553], [0.442, 8.161, 6.202], [10.321, 5.63, 3.409], [3.286, 6.736, 7.843], [4.697, 2.011, 3.543], [8.911, 4.764, 10.055], [5.598, 6.905, 6.307], [6.215, 7.233, 3.233], [6.248, 9.479, 4.862], [1.746, 0.078, 1.231]]}}, "structure_relaxed_by_dft": {"cubic_cell_side_angstrom": 10.711, "positions_angstrom": {"Al": [[3.304, 7.599, 4.368], [0.322, 5.893, 8.221], [3.897, 1.35, 0.011], [3.093, 4.469, 10.237], [6.372, 1.57, 5.703], [1.84, 6.703, 1.516], [6.094, 3.391, 0.355], [4.15, 8.177, 0.019]], "Ga": [[8.622, 6.858, 5.682], [6.893, 4.488, 4.161], [1.414, 10.069, 4.173], [1.01, 0.572, 6.852], [7.158, 1.061, 2.242], [9.931, 3.988, 5.668], [3.985, 4.557, 5.355], [3.906, 4.989, 2.297], [5.686, 5.92, 9.62], [6.564, 1.222, 8.819], [9.322, 2.143, 7.835], [4.393, 10.099, 2.476], [4.199, 10.547, 6.811]], "In": [[1.989, 9.167, 9.148], [9.305, 0.363, 4.839], [7.101, 4.407, 7.464], [0.772, 2.751, 10.238], [7.012, 8.861, 0.62], [9.465, 0.056, 10.593], [9.6, 8.271, 2.547], [9.311, 8.144, 9.087], [9.188, 3.184, 2.309]], "O": [[9.915, 3.668, 0.481], [0.107, 3.801, 3.987], [2.488, 10.396, 7.439], [6.677, 2.356, 7.287], [1.434, 4.614, 9.164], [7.395, 0.126, 5.613], [0.525, 1.946, 8.104], [5.752, 4.792, 5.806], [4.026, 5.328, 8.983], [7.363, 8.779, 9.267], [1.441, 7.312, 7.942], [9.258, 8.757, 0.516], [2.453, 7.908, 0.394], [10.456, 9.951, 3.404], [1.444, 1.042, 5.026], [6.46, 6.362, 7.979], [8.776, 1.359, 3.104], [4.962, 9.49, 0.837], [8.422, 1.037, 8.967], [0.19, 6.749, 1.983], [4.676, 1.048, 5.52], [5.296, 0.049, 8.311], [1.989, 8.545, 5.045], [5.538, 5.443, 3.206], [9.964, 6.257, 9.576], [4.011, 8.221, 8.955], [10.485, 10.056, 6.263], [7.527, 0.209, 0.67], [9.965, 7.233, 4.488], [5.503, 1.99, 10.153], [8.313, 4.956, 5.701], [4.648, 4.303, 0.694], [2.845, 2.7, 10.198], [6.445, 2.686, 4.33], [4.689, 8.521, 3.695], [2.532, 9.954, 2.717], [5.025, 8.89, 6.403], [2.824, 10.703, 10.351], [6.908, 4.504, 9.933], [9.478, 2.208, 5.993], [2.356, 5.1, 1.012], [0.403, 4.907, 6.713], [9.622, 7.256, 7.173], [2.917, 6.569, 2.97], [3.517, 3.704, 3.669], [7.087, 2.835, 1.638], [7.516, 8.372, 2.576], [8.402, 4.93, 3.099], [0.265, 1.149, 0.77], [3.996, 1.296, 1.803], [10.704, 9.741, 9.137], [2.86, 3.369, 6.141], [5.91, 0.173, 3.257], [5.529, 7.074, 0.3], [7.016, 7.516, 5.138], [3.643, 6.413, 5.732], [8.998, 3.892, 8.237]], "Zn": [[1.824, 2.88, 4.491], [5.826, 8.845, 8.218], [1.714, 3.611, 7.54], [0.442, 8.128, 6.194], [10.325, 5.622, 3.402], [3.27, 6.714, 7.796], [4.671, 1.994, 3.547], [8.886, 4.774, 10.036], [5.585, 6.879, 6.275], [6.2, 7.202, 3.196], [6.244, 9.444, 4.834], [1.755, 0.102, 1.249]]}}, "run_times": ["r²SCAN response to a field in our DFT code, 4 runs (99 to 101 atoms): 25 to 26 s each on one H100."]}